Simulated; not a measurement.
{"formula": "SrCa4Se5", "space_group": "C2/m", "property": "Bader charges", "method": {"name": "r²SCAN+rVV10, with Bader's analysis of the density", "program": "our DFT code", "known_error": "In our tests on over 100 crystals, our DFT code's and VASP's mean charges of an element differed by 0.01 e in the median, and by about 0.3 e at most, in perchlorates, where our DFT code's match a calculation with all the electrons."}, "notes": ["A Bader charge is not an oxidation state: in a salt it's usually smaller, and in an alloy it also counts how the atoms share the space.", "Our own script averages the atoms' charges, and gives any maximum of the density on a bond between two like atoms of a non-metal or metalloid to those atoms.", "The remaining notes are on the crystal's structure and ground state.", "The gap in r²SCAN+rVV10 is typically 20 to 30% too narrow, by our tests."], "values": {"mean_charges_e": {"Sr": 1.48, "Ca": 1.5, "Se": -1.5}, "mean_basin_volumes_Å3": {"Sr": 18.6, "Ca": 13.9, "Se": 38.5}}, "structure": {"cell": {"a": 14.016, "b": 4.225, "c": 10.356, "beta": 119.49}, "sites": [["Sr", "2a", 0, 0, 0], ["Ca", "4i", 0.2005, 0, 0.7968], ["Ca", "4i", 0.4012, 0, 0.5994], ["Se", "2c", 0, 0, 0.5], ["Se", "4i", 0.203, 0, 0.3069], ["Se", "4i", 0.3953, 0, 0.1047]], "relaxed_in": "r²SCAN+rVV10", "starting_structure": "a calculated one from the Alexandria database"}, "ground_state": {"method": "r²SCAN+rVV10", "program": "our DFT code", "energy_above_hull_meV_per_atom": 9, "magnetic_order": "none"}, "run_times": {"this_property": ["Our DFT code, r²SCAN+rVV10 single point with Bader charges (10 atoms, 144 k-points): 11 s on 16 vCPUs (AMD EPYC)."]}}